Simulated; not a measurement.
{"formula": "SrPtS3", "space_group": "Pnma", "property": "relaxed structure and formation energy", "method": {"name": "r²SCAN", "program": "dft", "known_error": "On compounds other than oxides and halides in our tests, it missed measured formation enthalpies by 0.06 eV per atom and volumes by 1.6% on average. Its competing phases and elements may have used any of our builds. Put on one zero, their energies agreed within 0.13 meV per atom in nine of ten, but about one magnetic run in fifty ended in another state."}, "notes": ["A learned potential took the relaxation's first steps, and DFT finished it. No distortion of lower symmetry was looked for, except any that an order of spins or orbitals brings, so the crystal may be unstable against one.", "The values with spin–orbit coupling rest on a further run, with no atom moved. All the others leave it out.", "The hull is built from a list of measured and predicted phases of these elements, in the same method. Most of those were relaxed by a learned potential and then loosely by DFT, which in a few left the potential's cell as it was.", "In our tests the cohesive energies of 22 transition metals missed by 0.4 eV per atom on average, and a compound carries its elements' errors in proportion.", "A label such as S1 counts that element's sites, in the structure's order.", "The formation energy is relative to fcc Sr (ferromagnetic in r²SCAN, unlike the real metal; the moments lower that metal by about 8 meV per Sr atom), fcc Pt and orthorhombic S₈.", "Our list of phases has no other structure of this formula, so none was compared."], "values": {"formation_energy_eV_per_atom": -1.209, "energy_above_hull_meV_per_atom": 47, "cohesive_energy_eV_per_atom": 4.48, "band_gap_eV": 0.89, "gap_is_direct": false, "least_direct_gap_eV": 1.26, "density_g_per_cm3": 6.08, "volume_Å3_per_atom": 20.7, "magnetic_order": "none", "formation_energy_with_spin_orbit_eV_per_atom": -1.212, "band_gap_with_spin_orbit_eV": 0.91, "least_direct_gap_with_spin_orbit_eV": 1.28, "dimensions_of_bonding": 3, "is_polar": false, "nearest_neighbours_Å": {"Pt–S": 2.39, "Sr–S": 2.99}, "neighbours": {"Sr": "9 S at 2.99 to 3.37 Å", "Pt": "6 S (2 at 2.39 and 4 at 2.42 Å) [PtS₆ octahedron, angles 78 to 102°]", "S1": "1 Pt at 2.39 Å and 4 Sr (2 at 2.99 and 2 at 3.00 Å)", "S2": "2 Pt at 2.42 Å (102° apart) and 3 Sr (1 at 3.10 and 2 at 3.17 Å)", "S3": "3 Pt (1 at 2.39 and 2 at 2.42 Å) and 2 Sr at 3.29 and 3.37 Å"}, "shortest_distances_of_other_pairs_Å": {"Pt–Pt": 3.56, "Sr–Pt": 3.72, "Sr–Sr": 3.76}, "lowest_mixture_of_other_formulas": [{"formula": "PtS2", "space_group": "P-3m1", "share_of_atoms": 0.6, "formation_energy_eV_per_atom": -0.45, "structure_is_from": "the Materials Project"}, {"formula": "SrS", "space_group": "Fm-3m", "share_of_atoms": 0.4, "formation_energy_eV_per_atom": -2.464, "structure_is_from": "the Materials Project"}], "energy_above_that_mixture_meV_per_atom": 47}, "structure": {"cell": {"a": 7.914, "b": 3.758, "c": 13.921}, "sites": [["Sr", "4c", 0.0879, 0.25, 0.1757], ["Pt", "4c", 0.3329, 0.25, 0.9477], ["S", "4c", 0.2003, 0.25, 0.793], ["S", "4c", 0.3399, 0.25, 0.4969], ["S", "4c", 0.4893, 0.25, 0.0949]], "relaxed_in": "r²SCAN", "before_relaxation": {"source": "a calculated one from the Open Quantum Materials Database", "space_group": "Pnma", "cell": {"a": 7.933, "b": 3.78, "c": 13.933}, "sites": [["Sr", "4c", 0.0877, 0.25, 0.176], ["Pt", "4c", 0.3318, 0.25, 0.9473], ["S", "4c", 0.1989, 0.25, 0.792], ["S", "4c", 0.342, 0.25, 0.496], ["S", "4c", 0.4902, 0.25, 0.0948]]}}, "notes_on_the_results": {"notes": ["Through its 9 S, Sr shares faces with 4 Sr and 1 Pt, edges with 2 Sr and 4 Pt, and corners with 4 Sr and 5 Pt. Through its 6 S, Pt shares a face with 1 Sr, edges with 4 Sr and 4 Pt, and corners with 5 Sr.", "No moments survive from a start with parallel spins.", "The band gap is indirect, from a point near k = (0, 0.04, 0) to a point near k = (0.3, 0.29, 0.24). The least direct gap lies at a point near k = (0, 0.09, 0). Here k is in the reciprocal axes of the conventional cell.", "At its size, the gap in r²SCAN is typically 20 to 40% too narrow, by our tests, and can be under half the real one."]}, "run_times": {"relaxation_and_ground_state": ["The learned potential PET-MAD, first guess at the structure, which DFT may not use (20 atoms): 10 s on 4 vCPUs (AMD EPYC).", "r²SCAN single point, 3 runs (20 atoms): from 15 s (36 k-points) to 25 s (96 k-points) on 4 vCPUs (AMD EPYC), summing to 64 s.", "r²SCAN single point (20 atoms, 128 k-points): 10 s on 16 vCPUs (AMD EPYC).", "r²SCAN relaxation, 2 runs (20 atoms, 5 steps): 9 s (24 k-points) and 12 s (48 k-points) on 16 vCPUs (AMD EPYC).", "r²SCAN single point with band energies, 3 runs (20 atoms, 60 k-points): from 10 s (bands at 33 k-points) to 21 s (bands at 88 k-points) on 16 vCPUs (AMD EPYC), summing to 42 s.", "r²SCAN+SOC single point with band energies (20 atoms, 36 k-points, bands at 17 k-points): 25 s on 16 vCPUs (AMD EPYC).", "Together these used 31 vCPU-minutes."]}}